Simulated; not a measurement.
{"formula": "C", "space_group": "Fd-3m", "property": "a dopant's or impurity's charge states, levels and formation energy", "of": {"defect": "Mn on C's site"}, "series": ["Guests on C's site in C (Fd-3m)", "Mn on C's site in different crystals"], "results": {"r²SCAN": {"method": {"name": "r²SCAN supercell at one k-point, searched from several starting structures in PBEsol, corrected for its size, and set against HSE06's band edges, with the energies of the states that are stable or nearly so from a larger supercell of 280 atoms", "program": "VASP 6.6.1 for the supercells and the alignment of the band edges, and our DFT code for the host's permittivities, gap in HSE06 and competing phases, with our own scripts for the search, the relaxations and the size correction", "known_error": "As it's run here, against 45 measured levels of 3d metals on a site (19 in Si or Ge), this method was 0.21 eV off on average, or 17% of the gap (101% at worst), and mostly too high, where guessing mid-gap is 24% off. Any that it didn't find in the gap (8) count as at its edge. That missed our pass mark, since it often mistook the change from one guest to another. As it's run here, 30 levels of 3d metals were 0.19 eV from measured ones on average, or 22% of their mean depth, and mostly too high. Any that it didn't find in the gap (1) count as at its edge. The tests of the method as it's run here weren't blind: the calculation, and our rules for which values count, were refined after results on those cases had been seen, though nothing was fitted to them. With earlier builds and no larger supercell, a blind test passed our mark on 28 levels of Ti to Cu, nearly all in tetrahedral semiconductors, whose depths were 0.18 eV from measured ones on average (21% of the mean depth), though both in gaps of over 3.5 eV were 0.8 eV too high. Formation energies were checked only for 8 interstitial 3d metals in Si, and were 0.43 eV (16%) from measured ones on average, and mostly too low.", "formation_energies": "They are VASP's, all lowered by 0.11 eV, which is our DFT code's difference from it on single points at a charge of 0, each with its own elements. That is because VASP's PAW files here are lighter."}, "values": {"host_band_gap_in_HSE06_eV": 5.3, "stable_charges": [1, 0, -1], "transition_levels": [{"charges": "+1/0", "above_valence_band_eV": 1.6, "below_conduction_band_eV": 3.7}, {"charges": "0/-1", "above_valence_band_eV": 3.13, "below_conduction_band_eV": 2.17}], "formation_energy_with_fermi_level_at_valence_band_top_eV": {"+1": 5.88, "0": 7.47, "-1": 10.6, "-2": 16.74}, "formation_energy_with_fermi_level_in_mid_gap_eV": 7.47, "growth_for_these_energies": {"favours_the_defect": "most", "chemical_potentials_from_elements_at_0_K_eV": {"Mn": -0.31, "C": 0.12}, "in_equilibrium_with": ["solid Mn₂C (structure by analogy)"]}, "unpaired_electrons": {"+1": 2, "0": 1, "-1": 0}, "capture_of_a_carrier": {"charge_before": -1, "captures": "hole", "zero_phonon_line_eV": 3.13, "relaxation_energy_eV": 0.02, "mean_phonon_energy_meV": null, "huang_rhys_factor": null, "classical_barrier_to_nonradiative_capture_eV": null, "emission_peak_if_radiative_eV": 3.1, "emission_width_at_300_K_eV": 0.08}}, "bader_charges": {"method": "Bader's partition of r²SCAN's density in our DFT code, on VASP's structures and spins, in units of e. They are usually much smaller than formal charges.", "by_the_cell's_charge": {"+1": {"guest": 1.15, "atom_that_it_replaces": 0.0, "nearest_neighbours": [{"element": "C", "count": 4, "mean_charge": -0.27, "in_the_perfect_crystal": 0.0}]}, "0": {"guest": 1.02, "atom_that_it_replaces": 0.0, "nearest_neighbours": [{"element": "C", "count": 4, "mean_charge": -0.24, "in_the_perfect_crystal": 0.0}]}, "−1": {"guest": 0.87, "atom_that_it_replaces": 0.0, "nearest_neighbours": [{"element": "C", "count": 4, "mean_charge": -0.2, "in_the_perfect_crystal": 0.0}]}}}, "second_code": {"method": "Our DFT code repeated the stable states in r²SCAN as single points on VASP's structures and spins, with its own PAW files and its own energies of the elements. It then searched each for a lower electronic state, with the spin free and the atoms held. The structures, the band edges, any change in a larger supercell and any hydrogen-like estimate are taken from the first calculation, so those aren't checked.", "levels_above_valence_band": {"(+1/0)": {"VASP_eV": 1.6, "dft_eV": 1.61, "difference_as_percent_of_the_gap": 0.3}, "(0/−1)": {"VASP_eV": 3.13, "dft_eV": 3.17, "difference_as_percent_of_the_gap": 0.8}}, "formation_energy_from_the_elements_in_mid_gap": {"VASP_eV": 7.17, "dft_eV": 7.05, "difference_as_percent": -1.6}, "search_by_charge": {"+1": "It found no state more than 0.05 eV lower.", "0": "It found no state more than 0.05 eV lower.", "−1": "It found no state more than 0.05 eV lower."}}, "g0w0": {"method": "Our DFT code ran G₀W₀ from r²SCAN, without spin–orbit coupling, on the host's own cell, with a k-mesh of 6×6×6, and on the defect's closed shells, with the supercell's 128 sites and one k-point. A closed shell's quasiparticle gives the level with the atoms held, and our own code corrects that for the cell's size, taking its charge as a point. VASP's energy of the relaxation that follows is added where an electron leaves, and subtracted where one arrives. A level that takes several electrons at once is the mean of its steps. These levels weren't converged in the cell's size or checked against measurements, and a d or f level can depend strongly on the functional from which G₀W₀ starts.", "host's_gap_eV": 5.78, "levels": {"(0/−1)": {"r²SCAN's_level_as_percent_of_HSE06's_gap": 59, "G₀W₀'s_level_above_its_valence_band_eV": 3.46, "as_percent_of_its_gap": 60, "steps": [{"from_charge": -1, "to_charge": 0, "G₀W₀'s_level_with_the_atoms_held_eV": 3.52, "r²SCAN's_relaxation_energy_eV": 0.02, "change_in_a_larger_supercell_eV": -0.09}]}}}}, "HSE06": {"method": {"name": "HSE06 supercell at one k-point, with the atoms relaxed from where r²SCAN left them after a search in PBEsol, and corrected for its size, with r²SCAN's changes of energy in a larger supercell of 280 atoms", "program": "Our DFT code, after the semilocal runs in VASP 6.6.1, with our own scripts for the search, the relaxations and the size correction", "known_error": "As it's run here, against 45 measured levels of 3d metals on a site (19 in Si or Ge), this method was 0.18 eV off on average, or 16% of the gap (101% at worst), where guessing mid-gap is 24% off. Any that it didn't find in the gap (7) count as at its edge. That missed our pass mark, since it often mistook the change from one guest to another. As it's run here, 30 levels of 3d metals were 0.18 eV from measured ones on average, or 21% of their mean depth. Any that it didn't find in the gap (5) count as at its edge. The tests of the method as it's run here weren't blind: the calculation, and our rules for which values count, were refined after results on those cases had been seen, though nothing was fitted to them."}, "values": {"host_band_gap_eV": 5.3, "stable_charges": [1, 0, -1], "transition_levels": [{"charges": "+1/0", "above_valence_band_eV": 1.38, "below_conduction_band_eV": 3.92}, {"charges": "0/-1", "above_valence_band_eV": 3.1, "below_conduction_band_eV": 2.2}], "capture_of_a_carrier": {"charge_before": -1, "captures": "hole", "zero_phonon_line_eV": 3.1, "relaxation_energy_eV": 0.05, "mean_phonon_energy_meV": null, "huang_rhys_factor": null, "classical_barrier_to_nonradiative_capture_eV": null, "emission_peak_if_radiative_eV": 3.05, "emission_width_at_300_K_eV": 0.12}}}, "DD-RSH-CAM": {"method": {"name": "DD-RSH-CAM supercell at one k-point, with the atoms relaxed from where r²SCAN left them after a search in PBEsol, and corrected for its size, with r²SCAN's changes of energy in a larger supercell of 280 atoms", "program": "Our DFT code, after the semilocal runs in VASP 6.6.1, with our own scripts for the search, the relaxations and the size correction", "known_error": "As it's run here, against 42 measured levels of 3d metals on a site (19 in Si or Ge), this method was 0.23 eV off on average, or 19% of the gap (89% at worst), where guessing mid-gap is 24% off. Any that it didn't find in the gap (7) count as at its edge. That missed our pass mark, since it often mistook the change from one guest to another. It gave no value for 3 more. As it's run here, 27 levels of 3d metals were 0.44 eV from measured ones on average, or 51% of their mean depth. We count that as a miss. Any that it didn't find in the gap (7) count as at its edge. It gave no value for 3 more, which may be the harder ones. The tests of the method as it's run here weren't blind: the calculation, and our rules for which values count, were refined after results on those cases had been seen, though nothing was fitted to them."}, "values": {"host_band_gap_eV": 5.56, "stable_charges": [1, 0, -1], "transition_levels": [{"charges": "+1/0", "above_valence_band_eV": 1.83, "below_conduction_band_eV": 3.73}, {"charges": "0/-1", "above_valence_band_eV": 3.27, "below_conduction_band_eV": 2.29}], "capture_of_a_carrier": {"charge_before": -1, "captures": "hole", "zero_phonon_line_eV": 3.27, "relaxation_energy_eV": 0.05, "mean_phonon_energy_meV": null, "huang_rhys_factor": null, "classical_barrier_to_nonradiative_capture_eV": null, "emission_peak_if_radiative_eV": 3.22, "emission_width_at_300_K_eV": 0.12}}}}, "agreement": "The functionals r²SCAN, HSE06 and DD-RSH-CAM agree that this defect can turn positive (a donor level) or negative (an acceptor level), and that it is stable at a charge of +1, 0 and −1. A level counts here however deep it is, and needn't dope the crystal. Of the levels that can be compared, (+1/0) differs most: r²SCAN, HSE06 and DD-RSH-CAM put it 30%, 26% and 33% of the way up their gaps, and differ by 7% of the gap. These results aren't independent: the hybrids start from r²SCAN's structures and spins, or from each other's, and try no other charge, and r²SCAN takes HSE06's band edges.", "formation_energy_from_the_elements_in_mid_gap": {"about": "The guest comes from its element at 0 K, and any atom that it replaces returns to its own, so no compound limits their chemical potentials. The Fermi level is in the middle of HSE06's gap, and each method has its own lowest charge there. The elements have r²SCAN's structures and magnetic orders in each method, but for weak moments and moves worth under 0.05 eV, and any change that r²SCAN found in a larger supercell is added in each. Unless it's noted otherwise, the r²SCAN and rev-vdW-DF2 values are VASP's, shifted by our DFT code's difference from it on single points in r²SCAN. The HSE06 value comes from the same code and supercells as its levels, with no dispersion forces. The rev-vdW-DF2 value comes from single points in VASP on r²SCAN's structures and spins, at each charge within 0.5 eV of the lowest in r²SCAN. HSE06's and rev-vdW-DF2's formation energies haven't been checked against measurements. HSE06's value rests on elemental Mn, and a hybrid is poorly suited to a magnetic metal.", "r²SCAN": {"program": "VASP, shifted towards our DFT code", "charge": 0, "energy_eV": 7.05}, "HSE06": {"program": "our DFT code", "charge": 0, "energy_eV": 7.49, "by_charge_with_fermi_level_at_valence_band_top_eV": {"+1": 6.11, "0": 7.49, "−1": 10.59}}, "rev-vdW-DF2": {"program": "VASP, shifted towards our DFT code", "charge": 0, "energy_eV": 7.0}, "agreement": {"on_the_sign": "they agree", "spread_eV": 0.49, "spread_as_percent_of_the_mean_size": 7}}, "explaining_quantities": {"about": "These are for the first supercell, and the charges that came out stable, except those whose energy is only an estimate. Each functional relaxes from the last one's structure, and stops once it's predicted to gain under 8 meV more (16 in r²SCAN, after its first step), so distances may be a few hundredths of an Å off its own minimum, or still the last one's. One k-point can split bonds that should be equal, by as much as 6% for a soft centre in a narrow gap, and so a splitting of that size doesn't show a real distortion. A guest's move off its site may be false too. Orbitals are Kohn–Sham ones at the supercell's one k-point, which misses the band edges, and count from that functional's own valence-band top with no correction for the cell's charge, so they aren't transition levels. The nearest atoms needn't all be bonded.", "host_band_edges_on_r²SCAN's_structure_with_the_mean_potentials_aligned": {"r²SCAN": {"valence_band_top_eV": 0.0, "conduction_band_bottom_eV": 4.33}, "HSE06": {"valence_band_top_eV": -0.6, "conduction_band_bottom_eV": 4.7}}, "host_static_permittivity_in_r²SCAN_principal_values": [5.8, 5.8, 5.8], "r²SCAN": {"moments_and_shares": "within VASP's atomic spheres", "nearest_atoms_of_the_replaced_atom_Å": {"C": [1.54, 1.54, 1.54, 1.54]}, "by_charge": {"+1": {"no_atom_moved_in_this_functional": true, "nearest_atoms_Å": {"C": [1.75, 1.75, 1.77, 1.77]}, "guest_off_its_site_Å": 0.04, "largest_move_of_a_host_atom_Å": 0.24, "the_cell's_moment_μB": 2, "moment_on_the_guest_μB": 2.02, "highest_filled_orbital": {"eV": -0.43, "percent_on_the_guest": 4}, "lowest_empty_orbital": {"eV": 1.39, "percent_on_the_guest": 89}}, "0": {"nearest_atoms_Å": {"C": [1.74, 1.74, 1.75, 1.76]}, "guest_off_its_site_Å": 0.02, "largest_move_of_a_host_atom_Å": 0.22, "the_cell's_moment_μB": 1, "moment_on_the_guest_μB": 1.01, "highest_filled_orbital": {"eV": 1.48, "percent_on_the_guest": 88}, "lowest_empty_orbital": {"eV": 2.23, "percent_on_the_guest": 89}}, "-1": {"no_atom_moved_in_this_functional": true, "nearest_atoms_Å": {"C": [1.74, 1.74, 1.74, 1.74]}, "guest_off_its_site_Å": 0.0, "largest_move_of_a_host_atom_Å": 0.2, "the_cell's_moment_μB": 0, "highest_filled_orbital": {"eV": 2.45, "percent_on_the_guest": 89}, "lowest_empty_orbital": {"eV": 4.67, "percent_on_the_guest": 49}}}}, "HSE06": {"moments_and_shares": "Hirshfeld's and Voronoi's, in our DFT code", "nearest_atoms_of_the_replaced_atom_Å": {"C": [1.54, 1.54, 1.54, 1.54]}, "by_charge": {"+1": {"nearest_atoms_Å": {"C": [1.76, 1.75, 1.77, 1.77]}, "guest_off_its_site_Å": 0.04, "largest_move_of_a_host_atom_Å": 0.24, "the_cell's_moment_μB": 2, "moment_on_the_guest_μB": 2.07, "highest_filled_orbital": {"eV": -0.45, "percent_on_the_guest": 2}, "lowest_empty_orbital": {"eV": 2.89, "percent_on_the_guest": 71}}, "0": {"nearest_atoms_Å": {"C": [1.74, 1.74, 1.75, 1.76]}, "guest_off_its_site_Å": 0.03, "largest_move_of_a_host_atom_Å": 0.22, "the_cell's_moment_μB": 1, "moment_on_the_guest_μB": 0.99, "highest_filled_orbital": {"eV": 0.64, "percent_on_the_guest": 74}, "lowest_empty_orbital": {"eV": 3.86, "percent_on_the_guest": 68}}, "-1": {"nearest_atoms_Å": {"C": [1.74, 1.74, 1.75, 1.75]}, "guest_off_its_site_Å": 0.01, "largest_move_of_a_host_atom_Å": 0.2, "the_cell's_moment_μB": 0, "highest_filled_orbital": {"eV": 1.84, "percent_on_the_guest": 75}, "lowest_empty_orbital": {"eV": 5.7, "percent_on_the_guest": 26}}}}, "DD-RSH-CAM": {"moments_and_shares": "Hirshfeld's and Voronoi's, in our DFT code", "nearest_atoms_of_the_replaced_atom_Å": {"C": [1.54, 1.54, 1.54, 1.54]}, "by_charge": {"+1": {"nearest_atoms_Å": {"C": [1.77, 1.77, 1.78, 1.78]}, "guest_off_its_site_Å": 0.04, "largest_move_of_a_host_atom_Å": 0.25, "the_cell's_moment_μB": 2, "moment_on_the_guest_μB": 2.5, "highest_filled_orbital": {"eV": -0.44, "percent_on_the_guest": 3}, "lowest_empty_orbital": {"eV": 3.33, "percent_on_the_guest": 30}}, "0": {"nearest_atoms_Å": {"C": [1.74, 1.74, 1.75, 1.76]}, "guest_off_its_site_Å": 0.03, "largest_move_of_a_host_atom_Å": 0.22, "the_cell's_moment_μB": 1, "moment_on_the_guest_μB": 1.11, "highest_filled_orbital": {"eV": 0.03, "percent_on_the_guest": 73}, "lowest_empty_orbital": {"eV": 4.72, "percent_on_the_guest": 62}}, "-1": {"nearest_atoms_Å": {"C": [1.74, 1.74, 1.75, 1.75]}, "guest_off_its_site_Å": 0.01, "largest_move_of_a_host_atom_Å": 0.21, "the_cell's_moment_μB": 0, "highest_filled_orbital": {"eV": 1.01, "percent_on_the_guest": 75}, "lowest_empty_orbital": {"eV": 6.09, "percent_on_the_guest": 20}}}}}, "structure": {"host": {"relaxed_in": "r²SCAN", "relaxed_by": "our DFT code", "origin_choice": 2, "cell": {"a": 3.56}, "sites": [["C", "8a", 0.125, 0.125, 0.125]], "starting_structure": "a measured one from the Crystallography Open Database"}, "defect_in_r²SCAN": {"supercell_vectors_Å": [[7.119, -7.119, 0.0], [7.119, 0.0, 7.119], [0.0, -7.119, 7.119]], "the_16_nearest_atoms_from_the_guest_by_charge_Å": {"+1": [["C", -0.98, 1.03, 1.03], ["C", -0.98, -1.03, -1.03], ["C", 1.06, 1.0, -1.0], ["C", 1.06, -1.0, 1.0], ["C", -1.77, 1.81, 0.0], ["C", -1.77, 0.0, -1.81], ["C", -1.77, -1.81, 0.0], ["C", -1.77, 0.0, 1.81], ["C", 0.05, 1.8, -1.8], ["C", 0.05, -1.8, 1.8], ["C", 0.04, 1.81, 1.81], ["C", 0.04, -1.81, -1.81], ["C", 1.85, 0.0, 1.8], ["C", 1.85, -1.8, 0.0], ["C", 1.85, 1.8, 0.0], ["C", 1.85, 0.0, -1.8]], "0": [["C", -0.99, 1.02, 1.01], ["C", 1.03, -1.0, 0.99], ["C", -0.99, -1.02, -1.01], ["C", 1.04, 1.01, -1.0], ["C", -1.79, 0.01, 1.8], ["C", -1.78, -0.01, -1.8], ["C", 0.04, -1.8, 1.79], ["C", 0.02, 1.81, 1.8], ["C", -1.79, -1.82, -0.01], ["C", 0.04, 1.81, -1.8], ["C", 0.02, -1.81, -1.8], ["C", -1.79, 1.82, 0.01], ["C", 1.83, -0.01, 1.8], ["C", 1.83, 0.01, -1.8], ["C", 1.84, -1.81, 0.01], ["C", 1.84, 1.81, -0.01]], "-1": [["C", -1.0, 1.0, 1.0], ["C", -1.0, -1.0, -1.0], ["C", 1.01, -1.0, 1.0], ["C", 1.0, 1.0, -1.01], ["C", -0.01, 1.8, 1.8], ["C", -0.01, -1.8, -1.8], ["C", 1.81, -1.8, 0.01], ["C", -1.8, -1.8, -0.01], ["C", -1.8, 1.8, 0.01], ["C", 1.81, -0.01, 1.8], ["C", 1.81, 1.8, -0.01], ["C", -1.81, 0.01, 1.8], ["C", 1.81, 0.01, -1.81], ["C", -1.81, -0.01, -1.81], ["C", 0.02, -1.81, 1.81], ["C", 0.02, 1.81, -1.81]]}}}, "notes": {"on all the methods": ["Charges from +3 to −3 were calculated, in a supercell of 128 atoms whose images lie 10.1 Å apart. There, at one mean-value k-point, away from Γ, VASP relaxed 46 defect structures with PBEsol, and then, with r²SCAN, the best at each charge that the defect held. A relaxation stops, often at its first step in the second functional, once it is predicted to gain under 4 meV more in the first or 8 meV in the second (16 after its first step), and that gain is counted. One that runs out of steps may have up to 50 meV left. The size correction (after Kumagai and Oba) uses a static permittivity of 5.8. Of the structures in PBEsol, 12 began from random distortions, at charges of +1, 0 and −1. Where PBEsol left other forms near the best there, the lowest few were relaxed in r²SCAN too. That stage found no clearly lower state that is counted.", "Only the nearest neighbours are listed, so longer bonds may be left out.", "Every value leaves out spin–orbit coupling, which in r²SCAN hardly changes the host's gap.", "The host was relaxed with its symmetry kept. On a coarser k-mesh that both codes took, VASP's gap with the supercell's PAW files differs from our DFT code's in HSE06 by −0.018 eV (−0.3%), and in DD-RSH-CAM by −0.009 eV (−0.2%).", "DD-RSH-CAM's share of exact exchange comes from the electronic permittivity in r²SCAN, and wasn't made self-consistent. Fitted to the screening in the random-phase approximation on r²SCAN's bands, its inverse range is 1.68 Å⁻¹.", "The search can still miss a lower structure. In 91 settled defects of a random sample, twelve further random starting structures at each charge that they held lowered the least energy at some Fermi level by over 0.1 eV in 11, in r²SCAN's first supercell. The median of those falls was 0.4 eV (17% of the gap), and the largest 1.9 eV. Counting unstable charges too, 27 of 424 states fell by over 0.1 eV. This record's values include no such further random structures.", "To scale any error here, 0.1 eV is 1.9% of this crystal's gap in HSE06. The tests and other runs of ours that the methods' notes cite mostly used earlier builds of the programs."], "on r²SCAN": ["Aligned by the mean electrostatic potential, HSE06's valence-band top lies 0.60 eV below r²SCAN's, and its conduction-band bottom 0.38 eV above r²SCAN's, whose gap is 4.33 eV with the supercell's settings. Unless it is said below, a deep level stays put while those edges move, so its depth changes by that edge's shift.", "With r²SCAN, VASP also relaxed the states that are stable or nearly so in a larger supercell, of 280 atoms whose images lie 12.8 Å apart, and corrected them likewise. That changed their energies by −0.10 eV at +1, −0.15 eV at 0 and −0.23 eV at −1. The results include those changes, while the structures and the relaxation that follows a capture are the first cell's. Any other charge takes the change of the nearest one that was repeated. Counting from the valence-band top, the first cell alone gave (+1/0) at 1.65 eV; (0/−1) at 3.21 eV. A still larger cell might move the formation energy by up to as much again, either way.", "At a charge of +1, with two unpaired electrons and 82% of the atoms' spin on one Mn, it has 4 C at 1.76 Å, where C had 4 C at 1.54 Å. At a charge of 0, with one unpaired electron and 81% of the atoms' spin on one Mn, it has 4 C at 1.75 Å, where C had 4 C at 1.54 Å. At a charge of −1, it has 4 C at 1.74 Å, where C had 4 C at 1.54 Å.", "At a charge of −1 the defect can capture a hole from the valence-band top, which frees 3.13 eV. The atoms then move, by 0.3 amu^½ Å in mass-weighted distance, and give 0.02 eV to phonons, so the emission peaks at 3.10 eV. They relax too little within the cell for the phonons' energy to be told from noise, but by a classical estimate the band is 0.08 eV wide at half its height at 300 K. As it came, that energy is 146 meV, for a Huang–Rhys factor of 0.2, which is only for information. The two states' parabolas cross 104.7 eV up, which is the classical barrier to capture without light. Any error in HSE06's gap passes into these energies. This isn't the light of a transition within Mn's own d or f shells, which wasn't calculated. With so little relaxation the barrier can't be told from noise either. In our tests of an earlier version of this method in GaN, emission peaks were 0.15 to 0.9 eV too low, or 4 to 26% of its gap.", "Where Mn has a partly filled d or f shell, its levels are less sure, since r²SCAN misplaces such a shell.", "These numbers aren't settled, and are only for information. With the Fermi level at the valence-band top, the formation energy came out at 24.40 eV at a charge of −3.", "The supercell's shape and volume were held, and the strain around this Mn reaches its images, so the formation energies may be too high or too low.", "HSE06 often makes so wide a gap too narrow, by a few tenths of an eV or, in the widest, by over 2 eV, so levels may lie further from one edge or both than is given, and one just inside the true gap may be missed. The edges' error also passes into the formation energies of charged states, and of those with a shallow or localised carrier.", "The chemical potentials rest on energies at 0 K in r²SCAN, by our DFT code, of the elements, the host and any competing phases, each relaxed within its symmetry and searched for lower magnetic states in small cells. Those phases were picked from lists of known and predicted crystals by earlier calculations and learned potentials' estimates, so one may have been missed. Unmeasured cells that seem to be only the host with a little of the guest weren't counted.", "The potentials depend on a compound of which our lists have no measured structure. If it isn't really so stable, the defect would usually cost less.", "Carbon's chemical potential is diamond's own, counted from graphite."], "on HSE06": ["Our DFT code then relaxed the perfect cell and five of the defect's structures in HSE06, on the same lattice. The perfect cell's atoms hardly moved. The valence-band top is the perfect cell's highest level, moved by HSE06's step from its k-point to the true top, and the gap of 5.3 eV is HSE06's by our DFT code.", "At each structure's end our DFT code searched for a lower electronic state, with the net spin free. The atoms were held in that search, so it can miss a state that is lower only once they have moved. At a charge of −3 it found a state 0.04 eV lower, with a net moment of 0.0 μB, which isn't counted, since a carrier is in a band or a wide orbital there, which gains too much by exchange with itself in so small a cell.", "With r²SCAN, VASP also relaxed the states that are stable or nearly so in a larger supercell, of 280 atoms whose images lie 12.8 Å apart, and corrected them likewise. That changed their energies by −0.10 eV at +1, −0.15 eV at 0 and −0.23 eV at −1. HSE06 wasn't run in that cell, and its energies at those charges are given the same changes. Any other charge takes the change of the nearest one that was repeated.", "As the Fermi level rises through the gap, the defect's charge goes from +1 to 0, then −1. (+1/0) lies 1.38 eV above the valence-band top and 3.92 eV below the conduction-band bottom. (0/−1) lies 3.10 eV above the valence-band top and 2.20 eV below the conduction-band bottom.", "Counting from the valence-band top, the study from r²SCAN's energies, in the same gap, has (+1/0) at 1.60 eV; (0/−1) at 3.13 eV.", "At a charge of +1, with two unpaired electrons and 88% of the atoms' spin on one Mn, it has 4 C at 1.76 Å, where C had 4 C at 1.54 Å. At a charge of 0, with one unpaired electron and 89% of the atoms' spin on one Mn, it has 4 C at 1.75 Å, where C had 4 C at 1.54 Å. At a charge of −1, it has 4 C at 1.74 Å, where C had 4 C at 1.54 Å.", "The defect's own relaxation in HSE06 gained 0.00 eV at +1, 0.02 eV at 0, 0.01 eV at −1, 0.02 eV at −2 and 0.02 eV at −3.", "At a charge of −1 the defect can capture a hole from the valence-band top, which frees 3.10 eV. The atoms then move, by 0.2 amu^½ Å in mass-weighted distance, and give 0.05 eV to phonons, so the emission peaks at 3.05 eV. They relax too little within the cell for the phonons' energy to be told from noise, but by a classical estimate the band is 0.12 eV wide at half its height at 300 K. As it came, that energy is 127 meV, for a Huang–Rhys factor of 0.4, which is only for information. The two states' parabolas cross 49.5 eV up, which is the classical barrier to capture without light. Any error in HSE06's gap passes into these energies. This isn't the light of a transition within Mn's own d or f shells, which wasn't calculated. With so little relaxation the barrier can't be told from noise either. This hybrid's light, as it's calculated here, wasn't checked against measurement.", "Where Mn has a partly filled d or f shell, its levels are less sure, since its starting structures and spins come from semilocal functionals, and a hybrid too can misplace such a shell.", "HSE06 often makes so wide a gap too narrow, by a few tenths of an eV or, in the widest, by over 2 eV, so levels may lie further from one edge or both than is given, and one just inside the true gap may be missed."], "on DD-RSH-CAM": ["Our DFT code then relaxed the perfect cell and five of the defect's structures in DD-RSH-CAM, on the same lattice. The perfect cell's atoms hardly moved. The valence-band top is the perfect cell's highest level, moved by DD-RSH-CAM's step from its k-point to the true top, and the gap of 5.6 eV is DD-RSH-CAM's by our DFT code. DD-RSH-CAM's share of exact exchange falls from 100% at short range to 17% at long range, which is the inverse of the crystal's electronic permittivity, and is half way between at 0.3 Å.", "At each structure's end our DFT code searched for a lower electronic state, with the net spin free. The atoms were held in that search, so it can miss a state that is lower only once they have moved. At a charge of −3 it found a state 0.13 eV lower, with a net moment of 0.0 μB, which isn't counted, since a carrier is in a band or a wide orbital there, which gains too much by exchange with itself in so small a cell.", "With r²SCAN, VASP also relaxed the states that are stable or nearly so in a larger supercell, of 280 atoms whose images lie 12.8 Å apart, and corrected them likewise. That changed their energies by −0.10 eV at +1, −0.15 eV at 0 and −0.23 eV at −1. DD-RSH-CAM wasn't run in that cell, and its energies at those charges are given the same changes. Any other charge takes the change of the nearest one that was repeated.", "As the Fermi level rises through the gap, the defect's charge goes from +1 to 0, then −1. (+1/0) lies 1.83 eV above the valence-band top and 3.73 eV below the conduction-band bottom. (0/−1) lies 3.27 eV above the valence-band top and 2.29 eV below the conduction-band bottom.", "Counting from the valence-band top, the study from r²SCAN's energies, in HSE06's gap of 5.3 eV, has (+1/0) at 1.60 eV; (0/−1) at 3.13 eV. That puts (+1/0) 3.70 eV and (0/−1) 2.17 eV below HSE06's conduction-band bottom.", "At a charge of +1, with two unpaired electrons and 81% of the atoms' spin on one Mn, it has 4 C at 1.77 Å, where C had 4 C at 1.54 Å. At a charge of 0, with one unpaired electron and 85% of the atoms' spin on one Mn, it has 4 C at 1.75 Å, where C had 4 C at 1.54 Å. At a charge of −1, it has 4 C at 1.75 Å, where C had 4 C at 1.54 Å.", "The defect's own relaxation in DD-RSH-CAM gained 0.01 eV at +1, 0.02 eV at 0, 0.02 eV at −1, 0.04 eV at −2 and 0.03 eV at −3.", "At a charge of −1 the defect can capture a hole from the valence-band top, which frees 3.27 eV. The atoms then move, by 0.2 amu^½ Å in mass-weighted distance, and give 0.05 eV to phonons, so the emission peaks at 3.22 eV. They relax too little within the cell for the phonons' energy to be told from noise, but by a classical estimate the band is 0.12 eV wide at half its height at 300 K. As it came, that energy is 128 meV, for a Huang–Rhys factor of 0.4, which is only for information. The two states' parabolas cross 53.8 eV up, which is the classical barrier to capture without light. Any error in DD-RSH-CAM's gap passes into these energies. This isn't the light of a transition within Mn's own d or f shells, which wasn't calculated. With so little relaxation the barrier can't be told from noise either. This hybrid's light, as it's calculated here, wasn't checked against measurement.", "Where Mn has a partly filled d or f shell, its levels are less sure, since its starting structures and spins come from semilocal functionals, and a hybrid too can misplace such a shell."]}, "run_times": ["HSE06 single point, with a search for lower states, in our DFT code (128 atoms): 14 s on one H200.", "HSE06 relaxation, with a search for lower states, in our DFT code (128 atoms): 9 s on one H200.", "HSE06 band edges of the host in our DFT code (2 atoms): 4 s on 16 vCPUs (AMD EPYC).", "HSE06 relaxation, with a search for lower states, in our DFT code, 5 runs (128 atoms): 665 to 3,076 s each on 8 vCPUs (Intel Xeon).", "DD-RSH-CAM single point, with a search for lower states, in our DFT code (128 atoms): 24 s on one H200.", "DD-RSH-CAM relaxation, with a search for lower states, in our DFT code (128 atoms): 19 s on one H200.", "DD-RSH-CAM band edges of the host in our DFT code (2 atoms): 6 s on 16 vCPUs (AMD EPYC).", "DD-RSH-CAM relaxation, with a search for lower states, in our DFT code, 5 runs (128 atoms): 1,065 to 3,826 s each on 8 vCPUs (Intel Xeon).", "HSE06 single point, with a search for lower states, in our DFT code (128 atoms): 940 s on 8 vCPUs (Intel Xeon).", "DD-RSH-CAM single point, with a search for lower states, in our DFT code (128 atoms): 1,176 s on 8 vCPUs (AMD EPYC).", "HSE06 single point of a reference in our DFT code, 2 runs (4 to 29 atoms): 16 to 1,028 s each on 8 vCPUs (AMD EPYC, Intel Xeon).", "r²SCAN single point, with a search for lower states, in our DFT code, 4 runs (128 atoms): 28 to 99 s each on 8 vCPUs (AMD EPYC).", "r²SCAN single point of a reference in our DFT code, 2 runs (4 to 29 atoms): 4 to 75 s each on 8 vCPUs (AMD EPYC).", "G₀W₀ of the host in our DFT code (2 atoms): 6 s on 16 vCPUs (AMD EPYC).", "G₀W₀ of a doped supercell in our DFT code (128 atoms): 75 s on 16 vCPUs (AMD EPYC)."]}